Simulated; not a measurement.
{"formula": "SrZr2F11", "space_group": "Ibam", "property": "lattice thermal conductivity", "of": {"temperature_K": 300}, "method": {"name": "harmonic phonons by finite displacements in r²SCAN", "program": "Our DFT code for the forces and phonopy 4.13 for the interpolation, with our own scripts for the force constants and sums", "known_error": "In our tests of r²SCAN, 11 of 136 crystals with a measured structure had an imaginary mode, and in 7 crystals whose lowest mode was at 20i to 73i cm⁻¹, VASP's lay within 9 cm⁻¹ of it."}, "notes": ["The electrons are smeared by 0.15 eV, which weakens any anomaly that comes from the Fermi surface.", "The k-points can move a metal's low modes far: in our tests a denser mesh raised one by half in one metal, and made a large imaginary one real in another.", "The spectrum is that of this magnetic state, and weak moments that the real metal lacks could hide an instability.", "Wavevectors q are in the reciprocal axes of the conventional cell.", "The remaining notes are on the crystal's structure and ground state.", "r²SCAN can give a metal moments that are too large, or that the real one lacks, and can choose the wrong order."], "caution": "Some of these results are doubtful; see the notes after them.", "values": {"conductivity_W_per_m_K": null}, "structure": {"cell": {"a": 7.865, "b": 10.337, "c": 11.238}, "sites": [["Sr", "4a", 0, 0, 0.25], ["Zr", "8j", 0.1334, 0.3224, 0], ["F", "4d", 0.5, 0, 0], ["F", "8j", 0.1292, 0.7182, 0], ["F", "16k", 0.1036, 0.1874, 0.13], ["F", "16k", 0.241, 0.0813, 0.3728]], "relaxed_in": "r²SCAN", "starting_structure": "a calculated one from the Alexandria database"}, "ground_state": {"method": "r²SCAN", "program": "our DFT code", "energy_above_hull_meV_per_atom": 96, "magnetic_order": "ferromagnetic", "kind_of_order_is_decided_in_this_method": false}, "notes_on_the_results": {"notes": ["No conductivity was calculated, since the Boltzmann equation needs every phonon to be real.", "The imaginary modes weren't calculated again with more k-points, although too few can make one where the bands are steep.", "There are imaginary modes at 5 of the 5 wavevectors that were calculated. The lowest calculated mode is 67i cm⁻¹ at the zone-boundary point q = (0, 0, 1). It has 84% of its kinetic energy on F and 13% on Zr. F moves furthest. So in r²SCAN the crystal would distort at 0 K, but that functional can invent such a mode in a magnetic metal. In our test it gave a stable ferromagnet (hcp Co) a mode of about 250i cm⁻¹ in two codes, where PBEsol has a real one at 266 cm⁻¹.", "The remaining notes are on the crystal's structure and ground state.", "The magnetic order is undecided, since a rougher run with opposed spins, which are slight within the atomic spheres, ended near or below parallel spins and wasn't followed up.", "The ground state's Fermi level lies about 0.1 eV below a gap of about 6.7 eV, with 2 holes between them for every 28 atoms. The crystal's carriers and moments are those of holes in its anions' p bands. A functional without exact exchange spreads such holes too far, and so can a hybrid on the same symmetric structure. A real crystal would probably trap them, on single anions or in bonds between two, and not be a magnetic metal."]}, "run_times": {"this_property": ["Our DFT code, r²SCAN single point, 108 runs (spin-polarised): from 29 s (28 atoms, 128 k-points) to 4.2 min (56 atoms, 64 k-points) on 16 vCPUs, summing to 4.5 h.", "phonopy, phonon spectrum and thermal properties from given force constants (28 atoms): 3 s on 4 vCPUs (Intel Xeon).", "phonopy, phonon density of states from given force constants (28 atoms): 2 s on 4 vCPUs (Intel Xeon).", "Together these used 72 vCPU-hours."]}}